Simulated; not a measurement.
{"formula": "TiTa5W2", "space_group": "I4/mmm", "property": "orbital make-up of the electronic states", "method": {"name": "r²SCAN, with Löwdin's projections of the states", "program": "our DFT code", "known_error": "In our tests on 61 crystals, our DFT code and VASP agreed within 0.05 eV on a centre and 1 point on a share nine times in ten, but another choice of orbitals often changes a share by 10 to 60% of itself, and typically moves a centre by 0.1 eV, or by 0.3 for an early metal's d and 0.7 for a metal's p."}, "notes": ["Our DFT code projects the states on free atoms' orbitals, made orthogonal by Löwdin's method, and our own script averages over energy, so counts and shares are approximate.", "A shell's centre is the mean energy of the middle 80% of its filled states, over all its element's atoms, and its marks are the means around their 10% and 90% points. Its count includes its share of the bonds, so a formally empty shell has one too.", "Energies are from the Fermi level, and states are counted down to −17 eV. A shell may have gaps between its marks, so its centre is a mean and needn't be a level. Weight in a distant band can pull a mark far out, and the centre too.", "Densities of states are of both spins, and are converged to about 5%, except beside narrow peaks and in dips. Those at the Fermi level are averaged over about 0.1 eV, so beside a steep edge they take in its tail.", "The rest of the states lies in shells that aren't named, such as most elements' outer s, or in no orbital, as between the atoms. Most metals' empty p shells aren't projected on, so their neighbours' counts and shares take in part of that weight.", "These states are calculated without spin–orbit coupling, which would split Ta 5d and W 5d."], "caution": "The crystal's structure or ground state is in some doubt; see the notes after the results.", "values": {"filled_shells": {"Ti 3d": {"electrons_per_atom": 2.8, "centre_eV": -1.24, "lower_mark_eV": -3.4, "upper_mark_eV": -0.2}, "Ta 5d": {"electrons_per_atom": 4.0, "centre_eV": -1.85, "lower_mark_eV": -4.0, "upper_mark_eV": -0.4}, "W 5d": {"electrons_per_atom": 5.0, "centre_eV": -2.09, "lower_mark_eV": -4.1, "upper_mark_eV": -0.5}}, "states_at_the_fermi_level_per_eV_per_atom": 1.18, "mean_states_per_eV_per_atom_in_ranges_from_the_fermi_level": {"−1.5 to 0 eV": 1.34, "−0.3 to 0 eV": 1.3, "0 to 0.3 eV": 1.05, "0 to 1.5 eV": 0.56}, "shares_at_the_fermi_level_percent": {"Ta 5d": 48, "Ti 3d": 19, "W 5d": 18, "the rest": 15}, "states_at_the_fermi_level_per_eV_per_atom_of_its_element": {"Ti 3d": 1.74, "Ta 5d": 0.91, "W 5d": 0.87}}, "structure": {"cell": {"a": 4.586, "c": 13.183}, "sites": [["Ti", "2a", 0, 0, 0], ["Ta", "2b", 0, 0, 0.5], ["Ta", "8g", 0, 0.5, 0.1304], ["W", "4e", 0, 0, 0.249]], "relaxed_in": "r²SCAN", "starting_structure": "a calculated one from the Alexandria database"}, "ground_state": {"method": "r²SCAN", "program": "our DFT code", "energy_above_hull_meV_per_atom": 38, "magnetic_order": "none", "kind_of_order_is_decided_in_this_method": false}, "notes_on_the_results": {"notes": ["Within 1.5 eV of the Fermi level the density of states, per eV and atom and averaged over about 0.1 eV, is highest (1.58) at −0.45 eV. It stays above half of that from −2.12 to +0.38 eV, which reaches beyond those 1.5 eV. Within 1.5 eV of the Fermi level it is lowest (0.31) at +1.25 eV.", "The remaining notes are on the crystal's structure and ground state.", "The magnetic order is undecided, since the lowest states are too close to rank with confidence."]}, "run_times": {"this_property": ["Our DFT code, r²SCAN single point with density of states (8 atoms, 8×8×8 k-mesh, 15×15×15 k-mesh for the density of states): 17 s on 16 vCPUs (AMD EPYC)."]}}